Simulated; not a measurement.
{"material": "amorphous SiO₂/largely crystalline HfO₂ with an oxide layer of 75% La and 25% Nb", "family": "dipole layers between amorphous silica and largely crystalline hafnia", "design": {"dopant": "Nb", "codopant": "La", "share": 75}, "added_cations_1e14_per_cm2": {"La": 5.44, "Nb": 1.81}, "method": "Learned potentials made this structure. NEP89 quenched the two films, and PET-MAD relaxed them, and then, with every mass set to 25 u, melted the middle of the stack at 5000 K, held it at 3200 K for 4.5 ps, cooled it to 1400 K in 9 ps and then to 100 K, and relaxed it. r²SCAN at 500 eV (PAW, Γ point, dipole correction) then relaxed it for up to 12 steps, towards 0.12 eV/Å. Atoms tagged 0 stayed where the potentials put them, and those tagged 2 moved as one body. The undoped stacks' and crystalline oxides' values were calculated beforehand in the DFT code, with the same PAW files. A threshold shift is the vacuum step of a blank, which is the same stack with a layer of HfO₂, less this stack's.", "check_against_measurements": "This method missed its check: for six elements, differences between mean shifts were 0.32 V off, where 0.25 was allowed and predicting no change gives 0.44. That supports a large change's direction, and not its size. The other quantities are unchecked. No measured shift was compared for Nb.", "limits": "There is no silicon channel, gate metal or fixed charge, and the layer was put at the interface by hand. The potentials have no explicit long-range electrostatics. PET-MAD's energies favour large dipoles more than r²SCAN's do, so it probably exaggerates differences between layers. The slab's free faces can set its gap. The melt's height is fixed by an assumed volume for each oxide, which the added thickness mostly repeats.", "note": "This is one small glass. Its step scatters from glass to glass by 0.6 to 1.2 V, depending on the layer, so only the mean of many is a prediction. A state's shares are as the DFT code divides it among the atoms, and another division would give other shares.", "zero_of_the_shifts": "The blank only adds HfO₂ to HfO₂, which should shift nothing, yet its vacuum step lies 0.26 ± 0.05 V from that of the stack with no layer, for an unknown cause. So the zero of these shifts is unsure by about that much, and those from the blank were mostly more negative than the measured ones.", "threshold_shift_of_all_cells_V": {"mean": -0.548, "standard_error": 0.065, "cells": 128, "mean_from_the_stack_with_no_layer": -0.283}, "r2SCAN": {"vacuum_step_hafnia_less_silica_eV": -0.993, "slab_gap_eV": 3.152, "highest_filled_state_shares": {"Si": 0.0, "O": 0.95, "Hf": 0.05, "La": 0.0, "Nb": 0.0}, "lowest_empty_state_shares": {"Si": 0.02, "O": 0.33, "Hf": 0.0, "La": 0.03, "Nb": 0.61}, "threshold_shift_V": -0.873, "largest_force_left_eV_per_angstrom": 0.104, "dopants": {"La": {"effective_coordination_number": 5.41, "oxygen_bond_angstrom": 2.457, "share_of_its_oxygens_on_Si": 0.64, "share_of_its_oxygens_on_Hf": 0.57}, "Nb": {"effective_coordination_number": 5.46, "oxygen_bond_angstrom": 1.969, "share_of_its_oxygens_on_Si": 0.5, "share_of_its_oxygens_on_Hf": 0.5}}, "Si_O_Si_bridges": 37, "oxygens_on_one_Si": 22, "O_O_bonds": 0}, "structure_from_the_learned_potentials": {"cell_angstrom": [10.5, 10.5, 30.0], "elements": "Si O O O O Si O Si O O O O O O O O Si O O O O Si Si O Si Si Si Si O O O O O O O O O Si O O O Si Si O O O Si O Si Si Si Si O O Si O O O O O O O Si Si O O Si Si O Si O O O O O O O Hf O O O O O O Hf Hf Hf Hf Hf Hf Hf O O Hf Hf Hf Hf Hf Hf Hf Hf Hf Hf O O O O O Hf O O O Hf O O Hf O O O O O O O O O O O O O Hf O O Hf O O O O O Hf O O O O O La Nb O O La Nb O O O O O O O O La La O O La O O La", "tags": "0000011001100101111111111000100010000001101111100111010010010100111111102211121211121211122221211111122122122111212211122212221222112222111221121111111111111111111111", "positions_angstrom": [[9.438, 1.567, 7.489], [3.667, 6.087, 7.648], [10.252, 8.343, 5.869], [7.912, 2.169, 7.642], [0.241, 3.894, 8.77], [3.658, 3.597, 12.196], [0.364, 4.543, 15.862], [0.986, 3.529, 7.397], [6.335, 0.138, 7.404], [5.902, 5.594, 13.922], [6.585, 4.808, 11.396], [3.45, 8.221, 9.172], [4.907, 9.695, 5.512], [2.577, 2.386, 11.939], [9.073, 8.654, 8.368], [1.252, 6.044, 10.294], [1.978, 8.567, 15.65], [5.015, 2.983, 12.873], [9.8, 4.496, 11.086], [0.263, 1.043, 11.359], [5.8, 3.355, 17.159], [5.476, 6.975, 13.236], [10.252, 3.335, 16.718], [4.106, 4.28, 10.77], [0.01, 5.17, 9.77], [6.342, 1.71, 7.759], [2.511, 9.424, 8.582], [1.383, 8.343, 6.072], [8.677, 4.818, 13.43], [2.467, 2.821, 7.519], [5.47, 8.047, 7.452], [5.261, 2.635, 6.943], [0.192, 3.031, 13.042], [9.355, 0.16, 6.708], [1.267, 4.969, 6.723], [10.402, 2.577, 6.633], [9.43, 6.233, 9.109], [3.481, 10.419, 5.924], [10.253, 1.352, 8.883], [1.911, 10.454, 9.64], [5.435, 6.318, 9.444], [2.72, 5.62, 6.402], [1.15, 1.817, 12.48], [8.423, 7.706, 10.965], [5.973, 1.756, 9.344], [2.886, 9.261, 12.369], [7.152, 4.083, 16.592], [7.583, 8.795, 6.123], [6.082, 9.27, 6.588], [5.243, 5.457, 10.782], [3.848, 9.451, 13.619], [9.405, 7.835, 9.685], [2.229, 6.995, 5.638], [7.76, 10.124, 11.978], [9.071, 9.065, 6.779], [2.196, 9.582, 5.353], [7.246, 3.701, 19.069], [1.453, 8.596, 7.678], [3.56, 4.339, 5.736], [6.755, 7.859, 12.901], [3.37, 10.364, 7.564], [4.92, 0.129, 13.475], [4.518, 7.212, 8.461], [3.714, 2.834, 6.422], [0.773, 9.597, 16.011], [10.393, 9.12, 10.276], [8.086, 8.564, 12.317], [10.096, 4.516, 12.661], [5.621, 8.389, 16.37], [0.34, 0.209, 9.968], [1.125, 0.801, 13.716], [3.457, 1.497, 5.492], [0.266, 9.881, 22.62], [3.77, 2.107, 22.828], [7.223, 5.661, 16.66], [7.7, 1.212, 19.532], [7.548, 2.324, 12.679], [7.269, 0.635, 24.209], [7.333, 0.357, 15.31], [7.265, 9.881, 22.622], [3.532, 5.267, 16.09], [5.374, 5.711, 19.845], [2.357, 0.575, 20.234], [5.517, 7.042, 24.64], [7.142, 5.015, 20.556], [3.768, 0.633, 24.208], [9.036, 2.699, 19.347], [7.077, 9.988, 20.509], [1.838, 7.47, 18.748], [2.017, 8.472, 23.105], [9.018, 3.225, 23.124], [9.016, 4.599, 24.594], [2.018, 1.785, 24.644], [1.62, 0.945, 15.726], [5.517, 8.472, 23.104], [0.432, 10.017, 20.581], [5.759, 2.209, 19.001], [2.254, 4.532, 14.967], [6.922, 9.619, 16.884], [3.788, 4.542, 20.463], [3.87, 9.588, 20.464], [7.266, 5.891, 24.219], [3.766, 5.892, 24.218], [5.588, 8.66, 21.047], [9.016, 7.041, 24.64], [5.516, 9.846, 24.572], [2.759, 2.599, 15.13], [2.015, 4.599, 24.593], [5.518, 3.224, 23.125], [3.772, 2.966, 19.054], [2.22, 1.341, 17.601], [1.97, 8.608, 20.946], [0.267, 5.891, 24.218], [3.692, 8.403, 18.952], [3.765, 4.632, 22.639], [0.268, 0.635, 24.208], [5.526, 3.376, 20.986], [1.504, 7.503, 14.551], [10.383, 1.922, 15.928], [0.266, 4.633, 22.638], [5.517, 4.6, 24.593], [7.268, 4.634, 22.638], [0.04, 6.742, 17.793], [0.267, 2.11, 22.829], [9.02, 9.844, 24.573], [2.016, 7.041, 24.638], [5.273, 0.557, 20.173], [3.767, 7.355, 22.823], [0.266, 7.355, 22.821], [9.017, 8.47, 23.105], [8.335, 6.38, 19.826], [8.897, 3.593, 21.012], [2.019, 3.224, 23.124], [9.018, 1.784, 24.646], [7.267, 7.354, 22.822], [7.269, 2.109, 22.83], [0.03, 1.353, 19.86], [8.65, 3.418, 17.076], [9.083, 7.83, 18.708], [5.52, 1.784, 24.647], [2.018, 9.846, 24.573], [2.649, 5.796, 19.378], [9.033, 9.122, 20.825], [3.762, 9.88, 22.62], [5.95, 1.064, 11.421], [6.95, 4.044, 13.164], [0.554, 5.612, 13.307], [3.064, 9.764, 15.093], [4.918, 6.56, 17.442], [1.931, 2.159, 19.299], [0.345, 3.244, 18.252], [7.01, 3.439, 15.048], [5.742, 0.766, 17.492], [8.598, 8.38, 16.763], [9.192, 8.592, 13.501], [3.015, 4.765, 13.097], [0.323, 8.938, 18.946], [2.067, 3.321, 20.874], [5.256, 1.721, 15.404], [2.116, 7.082, 12.157], [4.376, 7.906, 13.959], [2.546, 7.737, 16.89], [8.994, 0.588, 13.868], [4.676, 6.598, 11.831], [7.262, 8.973, 18.823], [9.694, 6.9, 15.379]]}, "structure_after_r2SCAN": {"cell_angstrom": [10.5, 10.5, 30.0], "elements": "Si O O O O Si O Si O O O O O O O O Si O O O O Si Si O Si Si Si Si O O O O O O O O O Si O O O Si Si O O O Si O Si Si Si Si O O Si O O O O O O O Si Si O O Si Si O Si O O O O O O O Hf O O O O O O Hf Hf Hf Hf Hf Hf Hf O O Hf Hf Hf Hf Hf Hf Hf Hf Hf Hf O O O O O Hf O O O Hf O O Hf O O O O O O O O O O O O O Hf O O Hf O O O O O Hf O O O O O La Nb O O La Nb O O O O O O O O La La O O La O O La", "tags": "0000011001100101111111111000100010000001101111100111010010010100111111102211121211121211122221211111122122122111212211122212221222112222111221121111111111111111111111", "positions_angstrom": [[9.438, 1.567, 7.489], [3.667, 6.087, 7.648], [10.252, 8.343, 5.869], [7.912, 2.169, 7.642], [0.241, 3.894, 8.77], [3.487, 3.611, 12.217], [0.033, 4.593, 15.886], [0.986, 3.529, 7.397], [6.335, 0.138, 7.404], [5.781, 5.687, 13.876], [6.41, 4.789, 11.383], [3.45, 8.221, 9.172], [4.907, 9.695, 5.512], [2.394, 2.404, 12.014], [9.073, 8.654, 8.368], [1.214, 6.047, 10.316], [1.658, 8.634, 15.64], [4.859, 3.009, 12.882], [9.751, 4.5, 11.079], [0.187, 0.995, 11.357], [5.47, 3.567, 17.121], [5.278, 7.028, 13.162], [9.931, 3.389, 16.748], [3.932, 4.254, 10.766], [-0.011, 5.162, 9.776], [6.342, 1.71, 7.759], [2.511, 9.424, 8.582], [1.383, 8.343, 6.072], [8.519, 4.85, 13.375], [2.467, 2.821, 7.519], [5.47, 8.047, 7.452], [5.261, 2.635, 6.943], [-0.05, 2.972, 13.051], [9.355, 0.16, 6.708], [1.267, 4.969, 6.723], [10.402, 2.577, 6.633], [9.43, 6.233, 9.109], [3.481, 10.419, 5.924], [10.253, 1.352, 8.883], [1.902, 10.457, 9.633], [5.385, 6.296, 9.459], [2.72, 5.62, 6.402], [0.971, 1.792, 12.524], [8.406, 7.725, 10.964], [5.948, 1.755, 9.337], [2.658, 9.309, 12.4], [6.879, 4.205, 16.583], [7.583, 8.795, 6.123], [6.082, 9.27, 6.588], [5.064, 5.437, 10.777], [3.623, 9.496, 13.65], [9.4, 7.824, 9.684], [2.229, 6.995, 5.638], [7.674, 10.153, 11.931], [9.071, 9.065, 6.779], [2.196, 9.582, 5.353], [6.869, 3.902, 19.061], [1.453, 8.596, 7.678], [3.56, 4.339, 5.736], [6.481, 7.953, 12.667], [3.37, 10.364, 7.564], [4.695, 0.176, 13.499], [4.518, 7.212, 8.461], [3.714, 2.834, 6.422], [0.487, 9.689, 16.041], [10.406, 9.088, 10.267], [7.918, 8.581, 12.276], [9.949, 4.484, 12.668], [5.261, 8.489, 16.422], [0.326, 0.189, 9.966], [0.908, 0.807, 13.783], [3.457, 1.497, 5.492], [-0.147, 10.122, 22.659], [3.357, 2.348, 22.867], [7.082, 5.776, 16.599], [7.294, 1.432, 19.599], [7.392, 2.34, 12.732], [6.856, 0.876, 24.247], [7.045, 0.429, 15.318], [6.852, 10.122, 22.66], [3.16, 5.387, 16.032], [4.98, 5.884, 19.818], [1.937, 0.779, 20.318], [5.104, 7.283, 24.678], [6.739, 5.187, 20.577], [3.355, 0.874, 24.246], [8.649, 2.889, 19.389], [6.669, 10.204, 20.546], [1.448, 7.662, 18.77], [1.604, 8.713, 23.143], [8.604, 3.466, 23.163], [8.602, 4.84, 24.632], [1.605, 2.026, 24.683], [1.38, 1.019, 15.802], [5.104, 8.713, 23.143], [0.026, 10.208, 20.622], [5.38, 2.398, 18.966], [1.928, 4.561, 14.925], [6.551, 9.746, 16.905], [3.403, 4.738, 20.493], [3.458, 9.802, 20.49], [6.853, 6.132, 24.257], [3.353, 6.133, 24.257], [5.176, 8.888, 21.078], [8.603, 7.282, 24.678], [5.102, 10.087, 24.61], [2.509, 2.64, 15.163], [1.602, 4.84, 24.632], [5.105, 3.465, 23.164], [3.392, 3.176, 19.075], [1.894, 1.457, 17.69], [1.566, 8.815, 20.994], [-0.146, 6.132, 24.256], [3.254, 8.652, 18.958], [3.352, 4.873, 22.678], [-0.145, 0.876, 24.246], [5.136, 3.604, 21.023], [1.166, 7.595, 14.536], [10.121, 1.971, 15.979], [-0.147, 4.874, 22.676], [5.104, 4.841, 24.631], [6.854, 4.874, 22.677], [-0.368, 6.901, 17.849], [-0.146, 2.351, 22.867], [8.607, 10.085, 24.611], [1.603, 7.282, 24.676], [4.859, 0.758, 20.135], [3.354, 7.596, 22.861], [-0.147, 7.596, 22.859], [8.604, 8.712, 23.143], [7.904, 6.581, 19.853], [8.481, 3.805, 21.042], [1.606, 3.465, 23.163], [8.605, 2.025, 24.685], [6.854, 7.596, 22.86], [6.856, 2.35, 22.868], [-0.376, 1.543, 19.921], [8.324, 3.452, 17.119], [8.686, 8.024, 18.759], [5.107, 2.025, 24.685], [1.605, 10.087, 24.611], [2.282, 6.003, 19.397], [8.621, 9.316, 20.877], [3.349, 10.121, 22.658], [5.85, 1.071, 11.428], [6.788, 4.08, 13.152], [0.459, 5.505, 13.357], [2.807, 9.779, 15.111], [4.491, 6.659, 17.441], [1.549, 2.345, 19.343], [0.013, 3.375, 18.29], [6.785, 3.53, 15.054], [5.418, 0.957, 17.467], [8.226, 8.521, 16.802], [8.884, 8.562, 13.574], [2.889, 4.779, 13.136], [-0.075, 9.122, 18.987], [1.685, 3.526, 20.904], [5.005, 1.861, 15.335], [1.934, 7.122, 12.222], [4.19, 7.944, 13.928], [2.179, 7.802, 16.908], [8.798, 0.556, 13.953], [4.454, 6.58, 11.796], [6.903, 9.206, 18.856], [9.306, 6.928, 15.519]]}, "run_times": ["melt and quench of 2 cells with the learned potential PET-MAD, 64 runs (166 atoms): 2,450 to 6,468 s each on 4 vCPUs (AMD EPYC, Intel Xeon).", "r²SCAN relaxation, 128 runs (166 atoms): 124 to 1,191 s each on 16 vCPUs (AMD EPYC, Intel Xeon).", "HSE06 single point, 4 runs (166 atoms): 526 to 824 s each on 16 vCPUs (AMD EPYC, Intel Xeon)."]}